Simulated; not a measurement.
{"formula": "CaSn(PO4)2", "space_group": "P-3", "property": "effective masses", "method": {"name": "r²SCAN without spin–orbit coupling or phonons, as the bare bands' conductivity masses, averaged over each edge's carriers at 300 K", "program": "The DFT code and BoltzTraP2 26.3.1", "known_error": "We have no test on bands as narrow as its holes', whose masses depend strongly on the functional, and whose real carriers often hop as small polarons, while in our tests the electrons' masses of 12 semiconductors were 8% off HSE06's."}, "notes": ["A carrier's mass is the harmonic mean over directions.", "The distance to the next band is the least at one k-point, among the states within 0.1 eV of the edge.", "The remaining notes are on the crystal's structure and ground state.", "The gap in r²SCAN is typically 20 to 30% too narrow, by our tests."], "caution": "The crystal's structure or ground state is in some doubt; see the notes after the results.", "values": {"electron_mass_mₑ": 0.63, "electron_masses_by_direction_mₑ": {"in the ab plane": 0.65, "along c": 0.58}, "electron_density_of_states_mass_mₑ": 0.61, "effective_density_of_conduction_states_at_300_K_per_cm3": 1.2e+19, "conduction_bottom_at": "Γ", "distance_to_the_next_conduction_band_eV": 2.45, "hole_mass_mₑ": 3.8, "hole_masses_by_direction_mₑ": {"in the ab plane": 5.0, "along c": 2.6}, "hole_density_of_states_mass_mₑ": 11, "effective_density_of_valence_states_at_300_K_per_cm3": 8.7e+20, "valence_top_at": "A", "distance_to_the_next_valence_band_eV": 0.0}, "structure": {"cell": {"a": 4.864, "c": 7.129}, "sites": [["Ca", "1a", 0, 0, 0], ["Sn", "1b", 0, 0, 0.5], ["P", "2d", "1/3", "2/3", 0.2448], ["O", "2d", "1/3", "2/3", 0.0342], ["O", "6g", 0.0607, 0.3452, 0.3171]], "relaxed_in": "r²SCAN", "starting_structure": "a calculated one from the Alexandria database"}, "ground_state": {"method": "r²SCAN", "program": "dft", "energy_above_hull_meV_per_atom": 64, "magnetic_order": "none"}, "notes_on_the_results": {"notes": ["Two bands meet at the valence top, to within 5 meV.", "The remaining notes are on the crystal's structure and ground state.", "Another structure of this formula, one built by analogy with a form of SrSnP₂O₈, in space group C2/c, lies 63 meV per atom below the crystal."]}, "run_times": {"this_property": ["r²SCAN single point with band energies (12 atoms, 72 k-points, bands at 68 k-points): 13 s on 4 vCPUs (AMD EPYC).", "r²SCAN single point with band energies, 4 runs (12 atoms, 72 k-points): from 7 s to 9 s (both of those: bands at 320 k-points) on 16 vCPUs, summing to 32 s.", "BoltzTraP2, band interpolation and Boltzmann transport (12 atoms, 4 bands, 586 irreducible k-points): 7 s on 4 vCPUs (Intel Xeon).", "Together these used 9.9 vCPU-minutes."]}}